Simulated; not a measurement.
{"formula": "Rb8Br3Cl4", "space_group": "C2/m", "property": "effective masses", "method": {"name": "r²SCAN+rVV10 without spin–orbit coupling or phonons, as the bare bands' conductivity masses, averaged over each edge's carriers at 300 K", "program": "The DFT code and BoltzTraP2 26.3.1", "known_error": "We have no test on magnets or on bands as narrow as its holes', whose masses depend strongly on the functional, and whose real carriers often hop as small polarons."}, "notes": ["A carrier's mass is the harmonic mean over directions.", "The distance to the next band is the least at one k-point, among the states within 0.1 eV of the edge.", "The moments are held in their order, which a real crystal may have lost at 300 K. Another order, even of nearly the same energy, can halve or double a heavy mass.", "The remaining notes are on the crystal's structure and ground state.", "r²SCAN+rVV10 can choose the wrong magnetic order, or give one to a crystal that really has none."], "structure": {"cell": {"a": 13.415, "b": 13.419, "c": 9.487, "beta": 134.97}, "sites": [["Rb", "4g", 0, 0.2541, 0], ["Rb", "4h", 0, 0.2531, 0.5], ["Rb", "4i", 0.2567, 0, 0.5079], ["Rb", "4i", 0.2578, 0, 0.0072], ["Br", "2a", 0, 0, 0], ["Br", "4e", 0.25, 0.25, 0], ["Cl", "2b", 0, 0.5, 0], ["Cl", "2d", 0, 0.5, 0.5], ["Cl", "4f", 0.25, 0.25, 0.5]], "relaxed_in": "r²SCAN+rVV10", "starting_structure": "a calculated one from the Alexandria database"}, "values": {"electron_mass_mₑ": 0.79, "electron_masses_by_direction_mₑ": {"at 5° from the normal to the ab plane": 1.1, "across that direction": 0.69}, "electron_density_of_states_mass_mₑ": 0.71, "effective_density_of_conduction_states_at_300_K_per_cm3": 1.5e+19, "distance_to_the_next_conduction_band_of_its_spin_eV": 0.99, "hole_mass_mₑ": 3.5, "hole_masses_by_direction_mₑ": {"along b": 3.0, "along a": 3.0, "normal to the ab plane": 5.3}, "hole_density_of_states_mass_mₑ": 3.5, "effective_density_of_valence_states_at_300_K_per_cm3": 1.7e+20, "distance_to_the_next_valence_band_of_its_spin_eV": "over 3"}, "ground_state": {"method": "r²SCAN+rVV10", "program": "dft", "energy_above_hull_meV_per_atom": 32, "magnetic_order": "antiferromagnetic"}, "notes_on_the_results": {"notes": ["Holes: 2.99 mₑ along b, 3.00 along a and 5.30 normal to the ab plane, with a harmonic mean of 3.50. Their density-of-states mass, with all bands and valleys, is 3.53 mₑ. At the edge's own wavevector, the next band of its spin lies 4.53 eV lower. Among the states within 0.1 eV of the edge, that vertical distance falls to about 4.36 eV.", "The magnetic cell is twice as large as the crystal's primitive cell. That folds the bands, so the next band can be the same one, brought from another wavevector.", "The remaining notes are on the crystal's structure and ground state.", "Each spin is spread over several atoms or lies between them. The spin density's absolute value adds up to 0.94 μB per formula unit, and the moments within atomic spheres, without their signs, to 0.10. The state that counts as parallel spins has a net moment of 1.00 μB per formula unit."]}, "run_times": {"this_property": ["r²SCAN+rVV10 single point with band energies, 5 runs (30 atoms, 32 k-points, spin-polarised): from 96 s (bands at 16 k-points) to 15 min (bands at 320 k-points) on 16 vCPUs (Intel Xeon), summing to 31 min.", "BoltzTraP2, band interpolation and Boltzmann transport (30 atoms, 4 bands, 373 irreducible k-points): 3 s on 4 vCPUs (Intel Xeon).", "Together these used 8.2 vCPU-hours."]}}